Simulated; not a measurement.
{"formula": "Ca3Al2TiSi3O13F2", "space_group": "P-1", "property": "electric field gradients and quadrupole couplings", "method": {"name": "r²SCAN", "program": "dft", "known_error": "In our tests on 74 crystals, 83 quadrupole couplings of various elements lay typically 10% from the measured ones, and within 25% four times in five, though small ones can be far off."}, "notes": ["The gradients are for atoms at rest. Vzz is the tensor's principal value of largest size. A coupling is the size of eQVzz/h, for the isotope's tabulated quadrupole moment Q (Stone, IAEA, INDC(NDS)-0833, 2021). A site's number counts its element's sites in the structure's order.", "The remaining notes are on the crystal's structure and ground state.", "In a wide-gap oxide of Ti, V, Nb, Ta, Mo or W, the gap in r²SCAN is typically 0 to 15% below the measured edge of absorption, by our tests."], "caution": "Some of these results are doubtful; see the notes after them.", "structure": {"cell": {"a": 5.369, "b": 6.97, "c": 14.681, "alpha": 83.85, "beta": 87.11, "gamma": 75.56}, "sites": [["Ca", "2i", 0.1133, 0.4738, 0.7746], ["Ca", "2i", 0.2191, 0.1965, 0.5541], ["Ca", "2i", 0.4421, 0.142, 0.1128], ["Al", "2i", 0.3334, 0.1678, 0.335], ["Al", "2i", 0.3336, 0.6683, 0.3356], ["Ti", "1a", 0, 0, 0], ["Ti", "1c", 0, 0.5, 0], ["Si", "2i", 0.0882, 0.9767, 0.767], ["Si", "2i", 0.2476, 0.6871, 0.5611], ["Si", "2i", 0.4221, 0.6451, 0.1107], ["O", "2i", 0.004, 0.1853, 0.6998], ["O", "2i", 0.0421, 0.184, 0.4136], ["O", "2i", 0.0997, 0.2264, 0.0222], ["O", "2i", 0.1192, 0.0326, 0.8707], ["O", "2i", 0.1235, 0.1568, 0.2357], ["O", "2i", 0.2111, 0.5126, 0.1082], ["O", "2i", 0.2173, 0.6362, 0.4568], ["O", "2i", 0.2975, 0.4983, 0.914], ["O", "2i", 0.3285, 0.4791, 0.629], ["O", "2i", 0.3534, 0.8454, 0.039], ["O", "2i", 0.377, 0.8465, 0.7429], ["O", "2i", 0.4529, 0.7002, 0.2139], ["O", "2i", 0.4582, 0.8213, 0.5647], ["F", "2i", 0.2458, 0.4405, 0.3121], ["F", "2i", 0.4215, 0.8958, 0.3587]], "relaxed_in": "r²SCAN", "starting_structure": "a calculated one from the Materials Project"}, "values": {"sites": {"Ca1": {"Vzz_1e21_V_per_m2": 5.08, "asymmetry": 0.18, "isotope": "43Ca", "quadrupole_coupling_size_MHz": 5.01, "highest_NQR_line_MHz": 1.07}, "Ca2": {"Vzz_1e21_V_per_m2": 5.43, "asymmetry": 0.1, "isotope": "43Ca", "quadrupole_coupling_size_MHz": 5.35, "highest_NQR_line_MHz": 1.15}, "Ca3": {"Vzz_1e21_V_per_m2": 5.64, "asymmetry": 0.57, "isotope": "43Ca", "quadrupole_coupling_size_MHz": 5.56, "highest_NQR_line_MHz": 1.15}, "Al1": {"Vzz_1e21_V_per_m2": 2.38, "asymmetry": 0.44, "Vzz_axis": "towards a neighbouring F", "isotope": "27Al", "quadrupole_coupling_size_MHz": 8.42, "highest_NQR_line_MHz": 2.44}, "Al2": {"Vzz_1e21_V_per_m2": 2.34, "asymmetry": 0.5, "Vzz_axis": "towards a neighbouring F", "isotope": "27Al", "quadrupole_coupling_size_MHz": 8.28, "highest_NQR_line_MHz": 2.38}, "Ti1": {"Vzz_1e21_V_per_m2": -9.01, "asymmetry": 0.35, "isotope": "49Ti", "quadrupole_coupling_size_MHz": 53.8, "highest_NQR_line_MHz": 11.4}, "Ti2": {"Vzz_1e21_V_per_m2": -10.1, "asymmetry": 0.28, "isotope": "49Ti", "quadrupole_coupling_size_MHz": 60.0, "highest_NQR_line_MHz": 12.8}, "Si1": {"Vzz_1e21_V_per_m2": -0.92, "asymmetry": 0.81}, "Si2": {"Vzz_1e21_V_per_m2": -0.77, "asymmetry": 0.62}, "Si3": {"Vzz_1e21_V_per_m2": -0.7, "asymmetry": 0.76}, "O1": {"Vzz_1e21_V_per_m2": 5.83, "asymmetry": 0.22, "isotope": "17O", "quadrupole_coupling_size_MHz": 3.61, "highest_NQR_line_MHz": 1.07}, "O2": {"Vzz_1e21_V_per_m2": 6.53, "asymmetry": 0.26, "isotope": "17O", "quadrupole_coupling_size_MHz": 4.04, "highest_NQR_line_MHz": 1.2}, "O3": {"Vzz_1e21_V_per_m2": -0.61, "asymmetry": 0.6, "isotope": "17O", "quadrupole_coupling_size_MHz": 0.377, "highest_NQR_line_MHz": 0.107}, "O4": {"Vzz_1e21_V_per_m2": 5.18, "asymmetry": 0.18, "isotope": "17O", "quadrupole_coupling_size_MHz": 3.21, "highest_NQR_line_MHz": 0.956}, "O5": {"Vzz_1e21_V_per_m2": 5.98, "asymmetry": 0.21, "isotope": "17O", "quadrupole_coupling_size_MHz": 3.7, "highest_NQR_line_MHz": 1.1}, "O6": {"Vzz_1e21_V_per_m2": 4.7, "asymmetry": 0.27, "isotope": "17O", "quadrupole_coupling_size_MHz": 2.91, "highest_NQR_line_MHz": 0.861}, "O7": {"Vzz_1e21_V_per_m2": 6.27, "asymmetry": 0.27, "isotope": "17O", "quadrupole_coupling_size_MHz": 3.88, "highest_NQR_line_MHz": 1.15}, "O8": {"Vzz_1e21_V_per_m2": 4.69, "asymmetry": 0.24, "isotope": "17O", "quadrupole_coupling_size_MHz": 2.9, "highest_NQR_line_MHz": 0.861}, "O9": {"Vzz_1e21_V_per_m2": 5.83, "asymmetry": 0.23, "isotope": "17O", "quadrupole_coupling_size_MHz": 3.61, "highest_NQR_line_MHz": 1.07}, "O10": {"Vzz_1e21_V_per_m2": 4.97, "asymmetry": 0.11, "isotope": "17O", "quadrupole_coupling_size_MHz": 3.08, "highest_NQR_line_MHz": 0.921}, "O11": {"Vzz_1e21_V_per_m2": 6.49, "asymmetry": 0.27, "isotope": "17O", "quadrupole_coupling_size_MHz": 4.02, "highest_NQR_line_MHz": 1.19}, "O12": {"Vzz_1e21_V_per_m2": 6.26, "asymmetry": 0.22, "isotope": "17O", "quadrupole_coupling_size_MHz": 3.87, "highest_NQR_line_MHz": 1.15}, "O13": {"Vzz_1e21_V_per_m2": 5.91, "asymmetry": 0.24, "isotope": "17O", "quadrupole_coupling_size_MHz": 3.66, "highest_NQR_line_MHz": 1.09}, "F1": {"Vzz_1e21_V_per_m2": 8.86, "asymmetry": 0.57}, "F2": {"Vzz_1e21_V_per_m2": 8.85, "asymmetry": 0.57}}}, "ground_state": {"method": "r²SCAN", "program": "dft", "energy_above_hull_meV_per_atom": 4, "magnetic_order": "none"}, "notes_on_the_results": {"notes": ["By Löwdin's projections, Al1's p orbital along the axis of Vzz holds 0.36 electrons, and the two across it 0.43 each on average; Al2's p orbital along the axis of Vzz holds 0.36 electrons, and the two across it 0.43 each on average. These counts move charge from anions to cations, so they compare only between sites with like neighbours, and to about 0.03 electron. In our tests an imbalance of under 0.2 electron followed the gradient poorly.", "Where the asymmetry is near 1, Vzz's sign and axis say little."]}, "run_times": {"this_property": ["r²SCAN single point with electric field gradients (48 atoms, 80 k-points): 26 s on 16 vCPUs (AMD EPYC).", "r²SCAN single point (48 atoms, 80 k-points): 46 s on 16 vCPUs (AMD EPYC).", "Together these used 19 vCPU-minutes."]}}